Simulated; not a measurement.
{"formula": "Cs4K2SbAs", "space_group": "P-6m2", "property": "electric field gradients and quadrupole couplings", "method": {"name": "r²SCAN+rVV10", "program": "dft", "known_error": "In our tests on 74 crystals, 83 quadrupole couplings of various elements lay typically 10% from the measured ones, and within 25% four times in five, though small ones can be far off."}, "notes": ["The gradients are for atoms at rest. Vzz is the tensor's principal value of largest size. A coupling is the size of eQVzz/h, for the isotope's tabulated quadrupole moment Q (Stone, IAEA, INDC(NDS)-0833, 2021). A site's number counts its element's sites in the structure's order.", "Spin–orbit coupling is left out, which can move the gradients at and beside Sb. In our tests it moved some heavy elements' by next to nothing, and Bi's in Bi₂Se₃ by over half."], "caution": "The crystal's structure or ground state is in some doubt; see the notes after the results.", "structure": {"cell": {"a": 6.042, "c": 11.67}, "sites": [["Cs", "2g", 0, 0, 0.3389], ["Cs", "2h", "1/3", "2/3", 0.1714], ["K", "1e", "2/3", "1/3", 0], ["K", "1f", "2/3", "1/3", 0.5], ["Sb", "1a", 0, 0, 0], ["As", "1d", "1/3", "2/3", 0.5]], "relaxed_in": "r²SCAN+rVV10", "starting_structure": "a calculated one from the Open Quantum Materials Database"}, "values": {"sites": {"Cs1": {"Vzz_1e21_V_per_m2": -4.18, "asymmetry": 0.0, "isotope": "133Cs", "quadrupole_coupling_size_MHz": 0.347, "highest_NQR_line_MHz": 0.074}, "Cs2": {"Vzz_1e21_V_per_m2": -5.55, "asymmetry": 0.0, "isotope": "133Cs", "quadrupole_coupling_size_MHz": 0.46, "highest_NQR_line_MHz": 0.099}, "K1": {"Vzz_1e21_V_per_m2": 4.31, "asymmetry": 0.0, "isotope": "39K", "quadrupole_coupling_size_MHz": 6.29, "highest_NQR_line_MHz": 3.14}, "K2": {"Vzz_1e21_V_per_m2": 3.9, "asymmetry": 0.0, "isotope": "39K", "quadrupole_coupling_size_MHz": 5.69, "highest_NQR_line_MHz": 2.84}, "Sb": {"Vzz_1e21_V_per_m2": 2.59, "asymmetry": 0.0, "isotope": "121Sb", "quadrupole_coupling_size_MHz": 34.1, "highest_NQR_line_MHz": 10.2}, "As": {"Vzz_1e21_V_per_m2": -1.09, "asymmetry": 0.0, "Vzz_axis": "along c (towards a neighbouring Cs)", "isotope": "75As", "quadrupole_coupling_size_MHz": 8.18, "highest_NQR_line_MHz": 4.09}}}, "ground_state": {"method": "r²SCAN+rVV10", "program": "dft", "energy_above_hull_meV_per_atom": 13, "magnetic_order": "none"}, "notes_on_the_results": {"notes": ["By Löwdin's projections, As's p orbital along the axis of Vzz holds 1.37 electrons, and the two across it 1.39 each on average. These counts move charge from anions to cations, so they compare only between sites with like neighbours, and to about 0.03 electron. In our tests an imbalance of under 0.2 electron followed the gradient poorly.", "The remaining notes are on the crystal's structure and ground state.", "In r²SCAN+rVV10, a gap as narrow as this crystal's is often half the real one, or less."]}, "run_times": {"this_property": ["r²SCAN+rVV10 single point with electric field gradients (8 atoms, 144 k-points): 35 s on 4 vCPUs (Intel Xeon).", "r²SCAN+rVV10 single point (8 atoms, 144 k-points): 40 s on 4 vCPUs (Intel Xeon).", "Together these used 5.0 vCPU-minutes."]}}